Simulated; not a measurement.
{"material": "amorphous SiO₂/largely crystalline HfO₂ with an oxide layer of 75% Ce and 25% Sc", "family": "dipole layers between amorphous silica and largely crystalline hafnia", "design": {"dopant": "Ce", "codopant": "Sc", "share": 25}, "added_cations_1e14_per_cm2": {"Ce": 5.44, "Sc": 1.81}, "method": "Learned potentials made this structure. NEP89 quenched the two films, and PET-MAD relaxed them, and then, with every mass set to 25 u, melted the middle of the stack at 5000 K, held it at 3200 K for 4.5 ps, cooled it to 1400 K in 9 ps and then to 100 K, and relaxed it. r²SCAN at 500 eV (PAW, Γ point, dipole correction) then relaxed it for up to 12 steps, towards 0.12 eV/Å. Atoms tagged 0 stayed where the potentials put them, and those tagged 2 moved as one body. The undoped stacks' and crystalline oxides' values were calculated beforehand in the DFT code, with the same PAW files. A threshold shift is the vacuum step of a blank, which is the same stack with a layer of HfO₂, less this stack's.", "check_against_measurements": "This method missed its check: for six elements, differences between mean shifts were 0.32 V off, where 0.25 was allowed and predicting no change gives 0.44. That supports a large change's direction, and not its size. The other quantities are unchecked. No measured shift was compared for Ce. Measured with Sc alone, in other stacks: −0.05 V for a whole film of its oxide, with fixed charge taken out (Adachi et al., ECS Transactions 11(4), 157, 2007).", "limits": "There is no silicon channel, gate metal or fixed charge, and the layer was put at the interface by hand. The potentials have no explicit long-range electrostatics. PET-MAD's energies favour large dipoles more than r²SCAN's do, so it probably exaggerates differences between layers. The slab's free faces can set its gap. The melt's height is fixed by an assumed volume for each oxide, which the added thickness mostly repeats.", "note": "This is one small glass. Its step scatters from glass to glass by 0.6 to 1.2 V, depending on the layer, so only the mean of many is a prediction. A state's shares are as the DFT code divides it among the atoms, and another division would give other shares.", "zero_of_the_shifts": "The blank only adds HfO₂ to HfO₂, which should shift nothing, yet its vacuum step lies 0.26 ± 0.05 V from that of the stack with no layer, for an unknown cause. So the zero of these shifts is unsure by about that much, and those from the blank were mostly more negative than the measured ones.", "threshold_shift_of_all_cells_V": {"mean": -0.376, "standard_error": 0.057, "cells": 125, "mean_from_the_stack_with_no_layer": -0.111}, "r2SCAN": {"vacuum_step_hafnia_less_silica_eV": -0.531, "slab_gap_eV": 1.216, "highest_filled_state_shares": {"Si": 0.01, "O": 0.76, "Hf": 0.0, "Ce": 0.23, "Sc": 0.0}, "lowest_empty_state_shares": {"Si": 0.0, "O": 0.03, "Hf": 0.0, "Ce": 0.97, "Sc": 0.0}, "threshold_shift_V": 0.135, "largest_force_left_eV_per_angstrom": 0.094, "dopants": {"Ce": {"effective_coordination_number": 4.88, "oxygen_bond_angstrom": 2.213, "share_of_its_oxygens_on_Si": 0.52, "share_of_its_oxygens_on_Hf": 0.59}, "Sc": {"effective_coordination_number": 4.6, "oxygen_bond_angstrom": 2.103, "share_of_its_oxygens_on_Si": 0.6, "share_of_its_oxygens_on_Hf": 0.6}}, "Si_O_Si_bridges": 36, "oxygens_on_one_Si": 24, "O_O_bonds": 0}, "structure_from_the_learned_potentials": {"cell_angstrom": [10.5, 10.5, 30.0], "elements": "Si O O Si Si Si Si O O Si Si O Si O O O O O O Si O O Si O O O O Si O Si O Si O O O O O O Si O O O Si O Si O Si Si O Si O Si Si O O Si O O O O O O O Si O Si O O O O O O O O O O Hf O O O O O O Hf Hf O Hf Hf Hf Hf O Hf O O Hf Hf Hf O O O O O O Hf Hf O O O O O O O Hf O O Hf O O O O O Hf O Hf O O O O O O O Hf O Hf O Hf Hf O O O Hf O Hf Hf O Ce O O O O Ce O Ce O O O Ce O Ce Sc Sc O Ce O O O O", "tags": "11100111110010101000110110011010100010101011100001110010100110110111010111121121121111111211121121112122112111212211122121112212122112112111221111111111111111111111111", "positions_angstrom": [[9.203, 1.746, 15.874], [7.141, 6.807, 12.105], [4.095, 7.499, 10.766], [3.596, 3.694, 6.475], [5.059, 10.08, 8.295], [2.762, 5.996, 17.102], [2.703, 6.735, 11.031], [0.135, 10.127, 12.592], [10.383, 2.874, 15.804], [8.399, 6.143, 12.871], [6.963, 6.134, 8.063], [6.933, 4.547, 8.353], [0.185, 0.872, 13.608], [4.485, 0.013, 5.085], [4.288, 5.512, 17.373], [4.47, 0.942, 7.599], [5.296, 7.412, 13.951], [0.477, 1.61, 7.742], [4.698, 9.013, 7.147], [1.615, 8.083, 6.934], [2.628, 6.278, 12.592], [10.264, 5.921, 9.21], [4.222, 6.594, 6.428], [0.616, 4.249, 11.337], [8.829, 3.962, 10.126], [10.227, 4.294, 7.084], [6.672, 10.283, 8.462], [4.514, 9.026, 10.965], [3.352, 0.527, 16.021], [5.058, 1.201, 6.082], [9.086, 6.911, 14.162], [3.952, 9.093, 5.684], [10.222, 10.491, 9.595], [4.401, 7.62, 5.147], [2.312, 8.982, 5.725], [0.42, 6.954, 6.862], [8.657, 8.478, 10.788], [8.428, 6.353, 7.36], [3.003, 4.033, 9.355], [5.656, 6.439, 7.17], [1.415, 7.734, 10.783], [4.059, 3.789, 8.023], [5.668, 8.657, 14.917], [10.362, 2.375, 13.022], [7.51, 3.377, 9.347], [4.502, 2.638, 5.631], [7.608, 0.792, 7.563], [0.862, 3.185, 7.559], [8.03, 2.126, 8.434], [7.192, 7.823, 10.827], [0.692, 8.095, 15.456], [9.952, 5.032, 10.532], [9.959, 5.845, 7.601], [2.048, 3.235, 6.459], [6.12, 8.988, 11.158], [10.395, 0.1, 7.996], [6.899, 7.028, 9.431], [1.39, 3.783, 8.986], [3.802, 5.15, 5.827], [4.231, 9.845, 9.608], [0.486, 4.868, 13.997], [8.996, 0.065, 7.134], [3.481, 3.063, 10.567], [3.767, 3.092, 12.167], [0.916, 9.347, 7.735], [0.792, 3.743, 12.858], [6.545, 2.907, 10.535], [3.588, 9.744, 12.023], [6.688, 1.162, 6.247], [2.902, 5.523, 9.959], [2.917, 7.122, 7.343], [6.687, 5.502, 15.846], [3.895, 2.379, 20.739], [1.368, 3.71, 20.378], [9.024, 1.28, 17.435], [6.731, 0.271, 24.915], [3.496, 0.089, 13.766], [1.223, 2.072, 18.086], [8.661, 6.047, 23.275], [7.218, 8.472, 15.443], [10.004, 9.222, 17.584], [9.925, 4.007, 22.534], [1.661, 4.828, 17.429], [7.801, 2.615, 18.944], [10.46, 9.112, 10.916], [8.94, 4.074, 17.81], [2.946, 1.284, 19.261], [9.577, 7.798, 19.103], [0.2, 2.382, 21.606], [5.259, 5.848, 23.785], [3.535, 7.562, 21.354], [5.633, 2.257, 21.928], [7.622, 8.229, 18.888], [3.572, 9.439, 23.743], [6.318, 9.796, 19.517], [10.332, 5.959, 21.89], [7.598, 7.626, 22.569], [3.949, 5.11, 20.171], [9.709, 0.461, 14.929], [4.702, 0.405, 18.751], [6.643, 4.849, 24.759], [4.872, 4.224, 12.612], [0.363, 7.548, 23.039], [5.491, 9.89, 23.725], [5.255, 6.745, 20.49], [2.749, 6.187, 15.472], [7.405, 2.714, 22.825], [6.271, 6.027, 22.063], [9.077, 7.54, 21.145], [6.278, 5.742, 19.015], [1.983, 2.51, 22.66], [6.366, 8.405, 21.113], [2.735, 0.582, 22.488], [6.057, 7.918, 23.895], [4.801, 8.141, 19.046], [2.766, 8.587, 19.64], [6.358, 3.331, 20.205], [6.376, 0.303, 22.108], [4.617, 4.134, 22.762], [3.403, 10.198, 20.786], [3.505, 6.579, 24.287], [2.922, 4.124, 21.678], [2.798, 8.844, 14.38], [10.493, 0.425, 18.683], [8.54, 9.305, 23.186], [9.884, 0.839, 22.63], [9.676, 2.501, 19.811], [8.896, 2.434, 24.864], [9.572, 9.805, 20.053], [1.832, 5.673, 22.252], [4.452, 1.325, 23.311], [0.265, 4.07, 18.723], [3.702, 2.692, 17.935], [8.173, 0.963, 23.746], [2.414, 7.416, 17.822], [10.189, 9.299, 21.946], [8.297, 4.09, 23.96], [0.958, 8.129, 20.303], [1.231, 0.924, 20.537], [10.192, 5.774, 19.718], [2.455, 7.706, 23.043], [1.45, 9.637, 22.791], [4.994, 4.049, 18.742], [9.287, 8.36, 15.809], [4.736, 8.41, 16.274], [8.688, 4.734, 15.631], [3.984, 3.455, 15.307], [6.646, 10.125, 17.455], [7.882, 0.943, 12.452], [7.947, 4.676, 13.433], [6.921, 2.459, 12.644], [4.441, 1.738, 12.745], [5.454, 1.035, 16.702], [9.518, 6.076, 11.699], [7.877, 2.456, 15.262], [7.389, 0.898, 19.742], [2.249, 2.671, 16.019], [2.366, 3.346, 12.98], [6.387, 7.16, 17.38], [2.596, 8.972, 16.288], [1.41, 6.775, 14.085], [5.436, 10.2, 14.459], [4.742, 5.419, 14.41], [1.692, 1.038, 14.188], [8.958, 6.865, 17.069], [6.332, 2.926, 17.596], [1.988, 10.056, 18.364]]}, "structure_after_r2SCAN": {"cell_angstrom": [10.5, 10.5, 30.0], "elements": "Si O O Si Si Si Si O O Si Si O Si O O O O O O Si O O Si O O O O Si O Si O Si O O O O O O Si O O O Si O Si O Si Si O Si O Si Si O O Si O O O O O O O Si O Si O O O O O O O O O O Hf O O O O O O Hf Hf O Hf Hf Hf Hf O Hf O O Hf Hf Hf O O O O O O Hf Hf O O O O O O O Hf O O Hf O O O O O Hf O Hf O O O O O O O Hf O Hf O Hf Hf O O O Hf O Hf Hf O Ce O O O O Ce O Ce O O O Ce O Ce Sc Sc O Ce O O O O", "tags": "11100111110010101000110110011010100010101011100001110010100110110111010111121121121111111211121121112122112111212211122121112212122112112111221111111111111111111111111", "positions_angstrom": [[8.985, 1.59, 15.822], [7.172, 6.721, 12.061], [4.072, 7.434, 10.85], [3.596, 3.694, 6.475], [5.059, 10.08, 8.295], [2.437, 5.768, 17.034], [2.694, 6.648, 11.1], [0.054, 9.989, 12.563], [10.132, 2.756, 15.834], [8.388, 6.01, 12.833], [6.963, 6.134, 8.063], [6.933, 4.547, 8.353], [0.032, 0.741, 13.567], [4.485, 0.013, 5.085], [3.961, 5.29, 17.302], [4.47, 0.942, 7.599], [5.183, 7.305, 13.676], [0.477, 1.61, 7.742], [4.698, 9.013, 7.147], [1.615, 8.083, 6.934], [2.566, 6.14, 12.658], [10.264, 5.909, 9.214], [4.222, 6.594, 6.428], [0.567, 4.128, 11.29], [8.769, 3.98, 10.142], [10.227, 4.294, 7.084], [6.672, 10.283, 8.462], [4.504, 8.968, 10.974], [3.188, 0.301, 16.017], [5.058, 1.201, 6.082], [9.082, 6.755, 14.132], [3.952, 9.093, 5.684], [10.227, 10.466, 9.596], [4.401, 7.62, 5.147], [2.312, 8.982, 5.725], [0.42, 6.954, 6.862], [8.653, 8.413, 10.745], [8.428, 6.353, 7.36], [3.008, 3.982, 9.365], [5.656, 6.439, 7.17], [1.399, 7.633, 10.867], [4.059, 3.789, 8.023], [5.532, 8.429, 14.776], [10.253, 2.234, 12.954], [7.479, 3.368, 9.339], [4.502, 2.638, 5.631], [7.608, 0.792, 7.563], [0.862, 3.185, 7.559], [8.03, 2.126, 8.434], [7.18, 7.779, 10.82], [0.507, 7.99, 15.396], [9.951, 4.989, 10.511], [9.959, 5.845, 7.601], [2.048, 3.235, 6.459], [6.11, 8.934, 11.19], [10.395, 0.1, 7.996], [6.863, 7.026, 9.419], [1.39, 3.783, 8.986], [3.802, 5.15, 5.827], [4.24, 9.762, 9.598], [0.396, 4.669, 13.949], [8.996, 0.065, 7.134], [3.47, 2.956, 10.542], [3.7, 2.964, 12.154], [0.916, 9.347, 7.735], [0.706, 3.577, 12.794], [6.499, 2.865, 10.5], [3.548, 9.717, 11.989], [6.688, 1.162, 6.247], [2.917, 5.445, 10.034], [2.917, 7.122, 7.343], [6.401, 5.355, 15.737], [3.539, 2.016, 20.77], [1.068, 3.406, 20.311], [8.726, 1.034, 17.333], [6.422, -0.038, 24.86], [3.353, -0.032, 13.758], [0.929, 1.8, 18.032], [8.352, 5.738, 23.22], [7.069, 8.262, 15.324], [9.719, 8.971, 17.563], [9.616, 3.698, 22.478], [1.348, 4.593, 17.364], [7.492, 2.36, 18.907], [10.45, 9.032, 10.869], [8.613, 3.846, 17.792], [2.646, 1.012, 19.224], [9.304, 7.508, 19.077], [-0.106, 2.076, 21.57], [4.95, 5.539, 23.729], [3.211, 7.234, 21.286], [5.287, 2.004, 21.912], [7.351, 7.928, 18.923], [3.263, 9.13, 23.688], [5.993, 9.478, 19.571], [10.021, 5.654, 21.85], [7.289, 7.317, 22.513], [3.673, 4.757, 20.108], [9.546, 0.35, 14.871], [4.452, 0.176, 18.747], [6.335, 4.54, 24.703], [4.736, 4.143, 12.645], [0.055, 7.239, 22.984], [5.182, 9.581, 23.669], [4.926, 6.428, 20.437], [2.393, 6.095, 15.43], [7.096, 2.405, 22.77], [5.947, 5.714, 21.996], [8.776, 7.238, 21.102], [5.977, 5.486, 18.942], [1.674, 2.202, 22.604], [6.017, 8.089, 21.101], [2.427, 0.273, 22.432], [5.748, 7.609, 23.84], [4.499, 7.861, 18.994], [2.447, 8.298, 19.584], [6.015, 3.01, 20.131], [6.068, -0.006, 22.052], [4.308, 3.825, 22.706], [3.105, 9.881, 20.721], [3.196, 6.27, 24.231], [2.603, 3.817, 21.62], [2.612, 8.722, 14.271], [10.18, 0.163, 18.652], [8.231, 8.996, 23.131], [9.575, 0.53, 22.575], [9.373, 2.198, 19.748], [8.587, 2.126, 24.809], [9.291, 9.522, 20.024], [1.523, 5.364, 22.197], [4.143, 1.016, 23.256], [-0.028, 3.776, 18.665], [3.412, 2.441, 17.912], [7.865, 0.654, 23.69], [2.105, 7.172, 17.78], [9.881, 8.995, 21.912], [7.989, 3.781, 23.904], [0.65, 7.831, 20.256], [0.936, 0.644, 20.479], [9.907, 5.475, 19.669], [2.146, 7.397, 22.987], [1.141, 9.328, 22.736], [4.724, 3.824, 18.6], [9.088, 8.15, 15.79], [4.532, 7.951, 16.035], [8.38, 4.537, 15.642], [3.604, 3.414, 15.27], [6.209, 9.542, 17.447], [7.847, 0.836, 12.525], [7.92, 4.549, 13.375], [6.848, 2.346, 12.597], [4.39, 1.64, 12.787], [5.241, 0.685, 16.754], [9.58, 6.019, 11.729], [7.677, 2.324, 15.198], [7.115, 0.572, 19.515], [2.007, 2.473, 16.012], [2.262, 3.141, 12.897], [6.121, 6.995, 17.346], [2.341, 8.694, 16.172], [1.056, 6.621, 13.964], [5.256, 10.004, 14.496], [4.384, 5.441, 14.322], [1.529, 0.902, 14.195], [8.738, 6.62, 17.006], [6.063, 2.668, 17.504], [1.707, 9.792, 18.316]]}, "run_times": ["melt and quench of 2 cells with the learned potential PET-MAD, 64 runs (167 atoms): 2,553 to 7,236 s each on 4 vCPUs (AMD EPYC, Intel Xeon).", "r²SCAN relaxation, 128 runs (167 atoms): 514 to 8,829 s each on 16 vCPUs (AMD EPYC, Intel Xeon).", "HSE06 single point, 4 runs (167 atoms): 463 to 1,348 s each on 16 vCPUs (AMD EPYC, Intel Xeon)."]}